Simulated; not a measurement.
{"formula": "Si2Se3S", "space_group": "Cm", "property": "piezoelectric response", "method": {"name": "r²SCAN+rVV10, from the Berry phases and stresses of strained cells, the Born charges and the vibrations at Γ, at 0 K, with the response to a field in r²SCAN", "program": "dft", "known_error": "In our tests of r²SCAN on three crystals like wurtzite, d₃₃ was 2 to 20% from the measured one, and a soft crystal's coefficients, or those whose electrons' and atoms' parts largely cancel, can be much further off."}, "notes": ["The coefficients are the independent ones of one domain, in Voigt's notation, with x along a and y in the plane of a and b. e is for a held strain, and d for a free crystal.", "The remaining notes are on the crystal's structure and ground state.", "The gap in r²SCAN+rVV10 is typically 20 to 30% too narrow, by our tests."], "caution": "Some of these results are doubtful; see the notes after them.", "values": {"largest_longitudinal_e_C_per_m2": null, "largest_longitudinal_d_pC_per_N": null, "largest_shear_d_pC_per_N": null, "size_of_hydrostatic_d_pC_per_N": null, "largest_longitudinal_g_mV_m_per_N": null, "largest_thickness_coupling_k2_percent": null, "largest_shear_thickness_coupling_k2_percent": null, "largest_clamped_film_e31f_C_per_m2": null, "largest_harvesting_figure_GPa": null, "e_C_per_m2": null, "d_pC_per_N": null}, "structure": {"cell": {"a": 11.293, "b": 5.759, "c": 5.856, "beta": 121.02}, "sites": [["Si", "4b", 0, 0.2467, 0], ["Se", "2a", 0.1249, 0, 0.3472], ["Se", "2a", 0.3727, 0, 0.0863], ["Se", "2a", 0.6225, 0, 0.9012], ["S", "2a", 0.8865, 0, 0.6876]], "relaxed_in": "r²SCAN+rVV10", "starting_structure": "a calculated one from the Open Quantum Materials Database"}, "ground_state": {"method": "r²SCAN+rVV10", "program": "dft", "energy_above_hull_meV_per_atom": 17, "magnetic_order": "none"}, "notes_on_the_results": {"notes": ["The numbers that follow are only as calculated, and are too unsure to count as results. With the atoms free, the lowest eigenvalue of the elastic constants, which counts a shear's constant twice, is 0.6 GPa, which is within its error of zero, so the calculation can't tell whether the crystal is mechanically stable.", "Piezoelectric stress coefficients, with x along a and y in the plane of a and b: e₁₁ = 0.01, e₁₂ = 0.00, e₁₃ = −0.01, e₁₅ = −0.01, e₂₄ = −0.01, e₂₆ = 0.00, e₃₁ = −0.01, e₃₂ = 0.00, e₃₃ = −0.01 and e₃₅ = 0.00 C/m².", "Elastic constants, with the atoms free and no field: C₁₁ = 22.2, C₁₂ = 5.0, C₁₃ = 3.4, C₂₂ = 108, C₂₃ = −0.6, C₃₃ = 21.6, C₄₄ = 0.9, C₅₅ = 2.5, C₆₆ = 5.8, C₁₅ = −3.5, C₂₅ = 2.5, C₃₅ = 2.9 and C₄₆ = 1.8 GPa.", "The longitudinal e is largest in size along (x, y, z) = (−0.86, 0.00, 0.51), at −0.02 C/m². Of that, +0.01 comes from the electrons with the atoms held, and −0.03 from the atoms' shifts.", "A plate's most nearly longitudinal thickness vibration has a coupling k² of up to 0.1%, with the plate's normal along (x, y, z) = (−0.67, 0.00, 0.75). Along it, the static permittivity with the cell held is 4.2, and the stiffness against stretching is 15 GPa. A shear thickness vibration's k² is too unsure to count as a result, since a small error in the forces would change it by more than a quarter.", "In a film that its substrate holds in the plane, the transverse coefficient e₃₁,f, which is the charge on its faces for a stretch in the plane, is up to 0.04 C/m² in size, with the film's normal along (x, y, z) = (0.02, 0.99, 0.13). The harvesting figure e₃₁,f²/ε is under 0.1 GPa.", "The strain coefficients d are too unsure to count one by one, since together they would change by more than a quarter with C₁₁, C₂₂, … C₆₆ each 1 GPa stiffer and the vibrations stiffer by their likely error. Most of that change comes from the elastic constants. So stiffened, the largest longitudinal d would be 2.6 pC/N, a plate's largest voltage coefficient g would be 52.6 mV m/N and the largest shear coefficient would be 6.0 pC/N. The hydrostatic coefficient, which is the polarisation that an equal pressure on all sides gives, is less sensitive, and is 0.8 pC/N in size.", "No total e here reaches 0.1 C/m², and two programs' values can differ by 0.02 C/m², so e and the figures that follow from it are rough.", "Those oversensitive figures came out as follows: the shear k² 0.5%, the largest longitudinal d 13.9 pC/N, a plate's largest g 231.0 mV m/N and the largest shear coefficient 35.2 pC/N."]}, "run_times": {"this_property": ["r²SCAN+rVV10 finite-difference Γ-point phonons with their ground state (6 atoms, 120 k-points): 58 s on 16 vCPUs (AMD EPYC).", "r²SCAN DFPT permittivity and Born charges with their ground state (6 atoms, 120 k-points, further k-points of its own for the field's response): 11 s on 16 vCPUs (AMD EPYC).", "r²SCAN+rVV10 single point with Berry-phase polarisation, 9 runs (6 atoms, 5×5×5 k-mesh): 43 to 52 s each on 4 vCPUs (AMD EPYC), summing to 7.0 min.", "Together these used 47 vCPU-minutes."]}}